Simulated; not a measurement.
{"formula": "Nd3Os", "space_group": "Pnma", "property": "orbital make-up of the electronic states", "method": {"name": "r²SCAN, with Löwdin's projections of the states", "program": "our DFT code", "known_error": "In our tests on 61 crystals, our DFT code and VASP agreed within 0.05 eV on a centre and 1 point on a share nine times in ten, but another choice of orbitals often changes a share by 10 to 60% of itself, and typically moves a centre by 0.1 eV, or by 0.3 for an early metal's d and 0.7 for a metal's p."}, "notes": ["Our DFT code projects the states on free atoms' orbitals, made orthogonal by Löwdin's method, and our own script averages over energy, so counts and shares are approximate.", "A shell's centre is the mean energy of the middle 80% of its filled states, over all its element's atoms, and its marks are the means around their 10% and 90% points. Its count includes its share of the bonds, so a formally empty shell has one too.", "Energies are from the Fermi level, and states are counted down to −12 eV, or −17 for Nd 5d. A shell may have gaps between its marks, so its centre is a mean and needn't be a level. Weight in a distant band can pull a mark far out, and the centre too.", "Densities of states are of both spins, and are converged to about 5%, except beside narrow peaks and in dips. Those at the Fermi level are averaged over about 0.1 eV, so beside a steep edge they take in its tail.", "The rest of the states lies in shells that aren't named, such as most elements' outer s, or in no orbital, as between the atoms. Most metals' empty p shells aren't projected on, so their neighbours' counts and shares take in part of that weight.", "The d shell of Nd is wide enough to take in part of the neighbours' states, so its weight in the filled states and at the Fermi level can be too high.", "These states are calculated without spin–orbit coupling, which would split Os 5d.", "The remaining notes are on the crystal's structure and ground state.", "Nd is calculated as trivalent, with its 4f electrons held in the core, so their moment and levels are left out. Its PAW file is pslibrary's, regenerated with an added f projector that was set by agreement with VASP.", "The ground state's values with spin–orbit coupling are our DFT code's without it, plus the changes that VASP finds in r²SCAN, since our DFT code can't add it with our PAW files that hold 4f electrons in the core."], "structure": {"cell": {"a": 7.474, "b": 9.602, "c": 6.596}, "sites": [["Nd", "4c", 0.047, 0.25, 0.1379], ["Nd", "8d", 0.1732, 0.0669, 0.6726], ["Os", "4c", 0.3887, 0.25, 0.9568]], "relaxed_in": "r²SCAN", "starting_structure": "a calculated one from the Materials Project"}, "values": {"filled_shells": {"Nd 5d": {"electrons_per_atom": 2.2, "centre_eV": -1.64, "lower_mark_eV": -3.0, "upper_mark_eV": -0.3}, "Os 5d": {"electrons_per_atom": 7.2, "centre_eV": -2.0, "lower_mark_eV": -2.6, "upper_mark_eV": -1.2}}, "states_at_the_fermi_level_per_eV_per_atom": 0.87, "mean_states_per_eV_per_atom_in_ranges_from_the_fermi_level": {"−1.5 to 0 eV": 0.79, "−0.3 to 0 eV": 0.84, "0 to 0.3 eV": 1.01, "0 to 1.5 eV": 1.15}, "shares_at_the_fermi_level_percent": {"Nd 5d": 75, "Os 5d": 11, "the rest": 14}, "states_at_the_fermi_level_per_eV_per_atom_of_its_element": {"Nd 5d": 0.87, "Os 5d": 0.39}}, "ground_state": {"method": "r²SCAN", "program": "our DFT code", "energy_above_hull_meV_per_atom": 0, "magnetic_order_without_4f_moments": "none"}, "notes_on_the_results": {"notes": ["Within 1.5 eV of the Fermi level the density of states, per eV and atom and averaged over about 0.1 eV, is highest (1.54) at the lower end of that range. Within 1.5 eV of the Fermi level it is lowest (0.58) at −0.85 eV."]}, "run_times": {"this_property": ["Our DFT code, r²SCAN single point with density of states (16 atoms, 120 k-points, 630-point k-mesh for the density of states): 44 s on 16 vCPUs (AMD EPYC)."]}}